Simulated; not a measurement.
{"material": "amorphous SiO₂/largely crystalline HfO₂ with an oxide layer of 50% Al and 50% Ta", "family": "dipole layers between amorphous silica and largely crystalline hafnia", "design": {"dopant": "Ta", "codopant": "Al", "share": 50}, "added_cations_1e14_per_cm2": {"Al": 3.63, "Ta": 3.63}, "method": "Learned potentials made this structure. NEP89 quenched the two films, and PET-MAD relaxed them, and then, with every mass set to 25 u, melted the middle of the stack at 5000 K, held it at 3200 K for 4.5 ps, cooled it to 1400 K in 9 ps and then to 100 K, and relaxed it. r²SCAN at 500 eV (PAW, Γ point, dipole correction) then relaxed it for up to 12 steps, towards 0.12 eV/Å. Atoms tagged 0 stayed where the potentials put them, and those tagged 2 moved as one body. The undoped stacks' and crystalline oxides' values were calculated beforehand in the DFT code, with the same PAW files. A threshold shift is the vacuum step of a blank, which is the same stack with a layer of HfO₂, less this stack's.", "check_against_measurements": "This method missed its check: for six elements, differences between mean shifts were 0.32 V off, where 0.25 was allowed and predicting no change gives 0.44. That supports a large change's direction, and not its size. The other quantities are unchecked. Measured with Al alone, in other stacks: +40 mV for each 10¹⁴/cm² (Suarez-Segovia et al., IEEE Electron Device Letters), and +0.12 V for 0.56 nm of its oxide (Zheng et al., IEEE Transactions on Electron Devices, 2022).", "limits": "There is no silicon channel, gate metal or fixed charge, and the layer was put at the interface by hand. The potentials have no explicit long-range electrostatics. PET-MAD's energies favour large dipoles more than r²SCAN's do, so it probably exaggerates differences between layers. The slab's free faces can set its gap. The melt's height is fixed by an assumed volume for each oxide, which the added thickness mostly repeats.", "note": "This is one small glass. Its step scatters from glass to glass by 0.6 to 1.2 V, depending on the layer, so only the mean of many is a prediction. A state's shares are as the DFT code divides it among the atoms, and another division would give other shares.", "zero_of_the_shifts": "The blank only adds HfO₂ to HfO₂, which should shift nothing, yet its vacuum step lies 0.26 ± 0.05 V from that of the stack with no layer, for an unknown cause. So the zero of these shifts is unsure by about that much, and those from the blank were mostly more negative than the measured ones.", "threshold_shift_of_all_cells_V": {"mean": 0.101, "standard_error": 0.066, "cells": 125, "mean_from_the_stack_with_no_layer": 0.368}, "r2SCAN": {"vacuum_step_hafnia_less_silica_eV": -1.201, "slab_gap_eV": 3.846, "highest_filled_state_shares": {"O": 0.96, "Si": 0.0, "Hf": 0.04, "Al": 0.0, "Ta": 0.0}, "lowest_empty_state_shares": {"O": 0.4, "Si": 0.0, "Hf": 0.04, "Al": 0.03, "Ta": 0.53}, "threshold_shift_V": -0.075, "largest_force_left_eV_per_angstrom": 0.079, "dopants": {"Al": {"effective_coordination_number": 4.15, "oxygen_bond_angstrom": 1.779, "share_of_its_oxygens_on_Si": 0.15, "share_of_its_oxygens_on_Hf": 0.77}, "Ta": {"effective_coordination_number": 4.76, "oxygen_bond_angstrom": 1.92, "share_of_its_oxygens_on_Si": 0.2, "share_of_its_oxygens_on_Hf": 0.8}}, "Si_O_Si_bridges": 42, "oxygens_on_one_Si": 12, "O_O_bonds": 0}, "structure_from_the_learned_potentials": {"cell_angstrom": [10.5, 10.5, 29.0], "elements": "O O O O O O Si O Si Si Si O O O O O Si Si Si O O O O O O Si Si Si O O O Si O O O O Si O O O O Si O O O O Si Si O O Si Si O O Si O O O O O Si Si Si Si O O O Si O O O Si O O Hf O O Hf Hf Hf O O O Hf O O O O Hf O O O Hf O O Hf O O O O Hf O Hf O O Hf O O O O O O Hf Hf Hf O Hf Hf O O O Hf Hf O Hf O O O Hf O Hf O O O O O O O O Hf Hf O O Hf Al O O Ta O O O Al Al O O Ta O Al Ta O O O O O O Ta O O", "tags": "010001100100101110101101100111011110100001101111011100001100000110101010222211121121122122122121222111221222211122111111122211121211212121222211111111111111111111111111", "positions_angstrom": [[2.609, 7.785, 8.169], [8.338, 2.427, 10.963], [5.663, 5.964, 8.386], [4.306, 8.141, 6.221], [8.296, 1.01, 6.058], [5.72, 6.436, 11.26], [7.91, 0.847, 11.037], [8.242, 5.737, 7.381], [5.286, 4.387, 8.32], [9.127, 3.825, 11.286], [10.488, 8.053, 6.335], [6.395, 3.799, 7.31], [2.419, 3.525, 9.742], [2.153, 3.563, 5.601], [5.077, 3.756, 9.811], [1.073, 9.665, 9.511], [10.466, 0.23, 15.411], [8.825, 5.439, 5.895], [1.273, 8.12, 9.04], [3.838, 4.085, 7.658], [4.188, 1.353, 9.605], [3.275, 6.665, 12.25], [0.274, 1.742, 5.891], [5.175, 5.071, 13.409], [1.832, 8.876, 12.422], [6.728, 1.001, 6.388], [0.624, 3.317, 6.135], [2.224, 9.877, 13.619], [7.758, 6.991, 9.634], [9.238, 0.038, 10.533], [6.477, 1.127, 8.016], [5.47, 0.469, 9.092], [9.099, 0.983, 15.073], [6.54, 0.318, 10.305], [2.933, 2.33, 19.563], [6.797, 8.0, 7.405], [0.872, 3.29, 9.285], [1.538, 8.068, 5.817], [9.853, 0.628, 8.085], [2.889, 5.972, 6.146], [6.051, 10.086, 5.964], [1.788, 7.316, 11.983], [0.714, 1.751, 9.809], [4.785, 4.361, 5.241], [5.434, 7.65, 13.597], [2.634, 2.487, 14.515], [3.794, 2.815, 10.264], [10.474, 0.352, 9.527], [9.567, 6.902, 5.597], [10.242, 4.113, 10.121], [3.637, 1.97, 13.337], [7.336, 6.423, 11.072], [9.976, 4.324, 5.565], [4.895, 9.647, 8.285], [7.15, 6.618, 8.198], [6.222, 2.207, 5.404], [9.9, 3.613, 15.599], [1.376, 7.246, 10.406], [7.487, 4.775, 5.132], [0.604, 3.731, 7.689], [3.409, 4.463, 6.124], [5.507, 8.925, 6.967], [6.265, 3.812, 5.69], [4.823, 6.436, 12.609], [0.706, 6.556, 12.891], [0.049, 7.833, 7.987], [3.334, 0.41, 13.04], [2.859, 7.511, 6.585], [7.932, 4.94, 11.244], [9.984, 9.557, 5.986], [3.646, 2.729, 11.886], [9.77, 0.587, 6.478], [8.854, 3.574, 21.854], [1.861, 8.825, 21.861], [7.104, 10.239, 22.339], [3.604, 1.179, 23.868], [0.335, 2.951, 18.557], [4.804, 2.39, 19.856], [7.225, 0.788, 14.411], [5.356, 2.326, 23.442], [10.364, 9.186, 15.847], [7.118, 10.072, 20.326], [3.609, 8.87, 23.819], [1.413, 3.064, 15.977], [7.546, 2.919, 14.201], [1.857, 6.103, 22.051], [7.107, 6.43, 23.864], [6.306, 4.352, 15.71], [7.106, 4.989, 22.338], [1.856, 3.576, 21.857], [5.408, 3.789, 18.758], [5.359, 3.572, 21.855], [3.605, 10.238, 22.343], [8.722, 7.408, 17.956], [8.856, 8.823, 21.858], [10.341, 5.311, 14.13], [0.107, 6.43, 23.866], [5.354, 0.852, 22.054], [7.106, 1.18, 23.864], [5.172, 2.139, 13.9], [1.888, 4.065, 19.528], [4.16, 7.35, 19.773], [8.855, 2.327, 23.439], [3.607, 3.621, 23.813], [6.792, 7.573, 19.639], [1.858, 7.574, 23.444], [1.856, 0.853, 22.053], [0.105, 1.181, 23.866], [3.608, 6.428, 23.864], [3.94, 6.539, 15.96], [8.6, 1.913, 19.336], [1.989, 6.06, 18.869], [0.106, 10.24, 22.342], [3.606, 4.989, 22.338], [8.509, 8.764, 19.684], [5.363, 0.801, 18.741], [5.432, 5.662, 19.671], [2.158, 6.074, 16.85], [7.251, 4.914, 20.276], [3.686, 4.781, 20.322], [8.303, 4.261, 17.707], [5.357, 7.575, 23.44], [1.856, 2.326, 23.442], [0.105, 8.871, 23.817], [5.3, 9.175, 19.571], [3.457, 9.777, 20.191], [9.479, 9.939, 18.106], [8.856, 0.85, 22.051], [2.251, 8.058, 19.763], [5.354, 8.824, 21.855], [4.582, 8.636, 15.706], [0.247, 0.311, 20.228], [5.357, 6.101, 22.049], [1.895, 8.249, 17.703], [7.103, 8.872, 23.814], [7.017, 9.345, 17.926], [7.106, 3.623, 23.816], [0.051, 4.805, 20.253], [0.103, 3.622, 23.813], [0.106, 4.99, 22.339], [8.857, 7.575, 23.443], [8.857, 6.102, 22.052], [0.945, 0.246, 14.12], [8.883, 3.894, 19.637], [5.964, 3.688, 14.056], [7.25, 1.716, 16.687], [7.898, 9.259, 14.472], [10.172, 1.126, 18.737], [6.456, 7.375, 15.863], [8.593, 6.224, 14.599], [2.878, 9.087, 14.868], [5.518, 5.817, 16.203], [6.988, 7.569, 17.682], [2.403, 4.073, 17.376], [0.102, 8.138, 19.529], [7.433, 7.598, 14.048], [0.262, 6.595, 16.435], [6.266, 0.325, 17.315], [8.054, 3.324, 16.136], [7.894, 7.426, 12.216], [7.525, 0.519, 12.551], [5.953, 6.123, 17.824], [9.847, 4.0, 12.728], [5.733, 10.374, 15.625], [0.613, 1.149, 16.656], [10.462, 8.175, 17.455], [1.575, 4.907, 15.117], [4.597, 8.873, 17.595]]}, "structure_after_r2SCAN": {"cell_angstrom": [10.5, 10.5, 29.0], "elements": "O O O O O O Si O Si Si Si O O O O O Si Si Si O O O O O O Si Si Si O O O Si O O O O Si O O O O Si O O O O Si Si O O Si Si O O Si O O O O O Si Si Si Si O O O Si O O O Si O O Hf O O Hf Hf Hf O O O Hf O O O O Hf O O O Hf O O Hf O O O O Hf O Hf O O Hf O O O O O O Hf Hf Hf O Hf Hf O O O Hf Hf O Hf O O O Hf O Hf O O O O O O O O Hf Hf O O Hf Al O O Ta O O O Al Al O O Ta O Al Ta O O O O O O Ta O O", "tags": "010001100100101110101101100111011110100001101111011100001100000110101010222211121121122122122121222111221222211122111111122211121211212121222211111111111111111111111111", "positions_angstrom": [[2.609, 7.785, 8.169], [8.354, 2.36, 11.015], [5.663, 5.964, 8.386], [4.306, 8.141, 6.221], [8.296, 1.01, 6.058], [5.78, 6.349, 11.222], [7.934, 0.779, 11.03], [8.242, 5.737, 7.381], [5.286, 4.387, 8.32], [9.161, 3.757, 11.298], [10.488, 8.053, 6.335], [6.395, 3.799, 7.31], [2.428, 3.519, 9.751], [2.153, 3.563, 5.601], [5.088, 3.742, 9.803], [1.086, 9.628, 9.519], [10.588, 0.051, 15.316], [8.825, 5.439, 5.895], [1.275, 8.083, 9.048], [3.838, 4.085, 7.658], [4.183, 1.348, 9.57], [3.351, 6.512, 12.219], [0.274, 1.742, 5.891], [5.32, 4.958, 13.382], [1.964, 8.748, 12.364], [6.728, 1.001, 6.388], [0.624, 3.317, 6.135], [2.349, 9.769, 13.538], [7.794, 6.956, 9.622], [9.259, -0.01, 10.501], [6.477, 1.127, 8.016], [5.473, 0.465, 9.088], [9.219, 0.836, 15.034], [6.537, 0.323, 10.305], [3.04, 2.069, 19.394], [6.797, 8.0, 7.405], [0.888, 3.261, 9.276], [1.538, 8.068, 5.817], [9.853, 0.628, 8.085], [2.889, 5.972, 6.146], [6.051, 10.086, 5.964], [1.872, 7.188, 11.952], [0.76, 1.714, 9.788], [4.785, 4.361, 5.241], [5.516, 7.529, 13.563], [2.787, 2.287, 14.487], [3.806, 2.799, 10.249], [10.498, 0.323, 9.512], [9.567, 6.902, 5.597], [10.245, 4.054, 10.111], [3.762, 1.836, 13.27], [7.393, 6.356, 11.049], [9.976, 4.324, 5.565], [4.895, 9.647, 8.285], [7.15, 6.618, 8.198], [6.222, 2.207, 5.404], [10.033, 3.44, 15.534], [1.404, 7.16, 10.384], [7.487, 4.775, 5.132], [0.604, 3.731, 7.689], [3.409, 4.463, 6.124], [5.507, 8.925, 6.967], [6.265, 3.812, 5.69], [4.904, 6.317, 12.58], [0.804, 6.445, 12.891], [0.049, 7.833, 7.987], [3.448, 0.292, 12.925], [2.859, 7.511, 6.585], [7.97, 4.871, 11.236], [9.984, 9.557, 5.986], [3.694, 2.676, 11.869], [9.77, 0.587, 6.478], [8.987, 3.264, 21.76], [1.994, 8.515, 21.767], [7.238, 9.929, 22.245], [3.738, 0.869, 23.774], [0.454, 2.702, 18.463], [4.897, 2.144, 19.762], [7.329, 0.601, 14.382], [5.489, 2.016, 23.348], [10.51, 8.995, 15.726], [7.266, 9.784, 20.233], [3.743, 8.56, 23.725], [1.539, 2.857, 15.909], [7.687, 2.736, 14.116], [1.991, 5.793, 21.957], [7.24, 6.12, 23.769], [6.454, 4.162, 15.626], [7.239, 4.678, 22.244], [1.99, 3.265, 21.762], [5.559, 3.509, 18.652], [5.492, 3.262, 21.761], [3.739, 9.928, 22.248], [8.846, 7.174, 17.809], [8.989, 8.513, 21.763], [10.466, 5.195, 14.143], [0.241, 6.119, 23.771], [5.488, 0.541, 21.959], [7.24, 0.87, 23.77], [5.304, 1.998, 13.802], [2.016, 3.819, 19.426], [4.28, 7.069, 19.688], [8.988, 2.016, 23.345], [3.741, 3.311, 23.719], [6.927, 7.296, 19.523], [1.992, 7.264, 23.349], [1.99, 0.543, 21.959], [0.239, 0.871, 23.772], [3.741, 6.118, 23.77], [4.041, 6.336, 15.865], [8.742, 1.619, 19.224], [2.107, 5.815, 18.78], [0.24, 9.93, 22.248], [3.74, 4.678, 22.243], [8.647, 8.488, 19.585], [5.495, 0.547, 18.682], [5.573, 5.385, 19.558], [2.272, 5.853, 16.749], [7.385, 4.627, 20.183], [3.832, 4.47, 20.221], [8.432, 4.021, 17.634], [5.49, 7.265, 23.345], [1.99, 2.016, 23.347], [0.239, 8.561, 23.723], [5.426, 8.91, 19.489], [3.578, 9.505, 20.099], [9.6, 9.689, 17.994], [8.989, 0.54, 21.957], [2.381, 7.794, 19.652], [5.488, 8.513, 21.76], [4.662, 8.451, 15.655], [0.384, 0.02, 20.119], [5.49, 5.79, 21.955], [2.015, 7.976, 17.568], [7.237, 8.562, 23.72], [7.127, 9.099, 17.831], [7.24, 3.313, 23.721], [0.171, 4.529, 20.16], [0.237, 3.312, 23.718], [0.239, 4.68, 22.244], [8.99, 7.265, 23.348], [8.99, 5.792, 21.957], [1.041, 0.119, 14.007], [9.015, 3.602, 19.534], [6.12, 3.536, 13.964], [7.348, 1.503, 16.602], [8.043, 9.107, 14.471], [10.331, 0.863, 18.63], [6.544, 7.189, 15.795], [8.674, 6.077, 14.534], [2.996, 9.009, 14.807], [5.625, 5.618, 16.081], [7.103, 7.324, 17.59], [2.522, 3.86, 17.298], [0.227, 7.884, 19.391], [7.533, 7.468, 14.012], [0.381, 6.384, 16.251], [6.4, 0.103, 17.255], [8.186, 3.104, 16.049], [7.966, 7.36, 12.177], [7.591, 0.331, 12.523], [6.046, 5.885, 17.713], [9.912, 3.927, 12.717], [5.833, 10.166, 15.574], [0.761, 0.922, 16.574], [10.573, 7.957, 17.323], [1.729, 4.683, 15.034], [4.686, 8.637, 17.545]]}, "run_times": ["melt and quench of 2 cells with the learned potential PET-MAD, 64 runs (168 atoms): 2,241 to 5,120 s each on 4 vCPUs (AMD EPYC, Intel Xeon).", "r²SCAN relaxation, 128 runs (168 atoms): 85 to 1,260 s each on 16 vCPUs (AMD EPYC, Intel Xeon).", "HSE06 single point, 3 runs (168 atoms): 426 to 1,190 s each on 16 vCPUs (AMD EPYC, Intel Xeon)."]}